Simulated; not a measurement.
{"formula": "Y5SnSi2", "space_group": "I4/mcm", "property": "Bader charges", "method": {"name": "r²SCAN, with Bader's analysis of the density", "program": "our DFT code", "known_error": "In our tests on over 100 crystals, our DFT code's and VASP's mean charges of an element differed by 0.01 e in the median, and by about 0.3 e at most, in perchlorates, where our DFT code's match a calculation with all the electrons."}, "notes": ["Sites are numbered by element in the order of the structure's list, and are given only where an element's atoms differ by 0.05 e or more.", "A Bader charge is not an oxidation state: in a salt it's usually smaller, and in an alloy it also counts how the atoms share the space.", "Our own script averages the atoms' charges, and gives any maximum of the density on a bond between two like atoms of a non-metal or metalloid to those atoms.", "The values leave out spin–orbit coupling."], "caution": "Some of these results are doubtful; see the notes after them.", "values": {"mean_charges_e": null}, "structure": {"cell": {"a": 7.795, "c": 13.648}, "sites": [["Y", "4c", 0, 0, 0], ["Y", "16l", 0.1605, 0.6605, 0.14], ["Sn", "4a", 0, 0, 0.25], ["Si", "8h", 0.3595, 0.8595, 0]], "relaxed_in": "r²SCAN", "starting_structure": "a calculated one from the Alexandria database"}, "ground_state": {"method": "r²SCAN", "program": "our DFT code", "energy_above_hull_meV_per_atom": 16, "magnetic_order": "antiferromagnetic", "kind_of_order_is_decided_in_this_method": false}, "notes_on_the_results": {"notes": ["A run for this analysis departs from the ground state's: a moment differs by 0.17 μB. So one of the two isn't converged, or they are in different states. For that reason its figures, which follow, don't count as the crystal's values.", "Bader charges, in e, as each element's mean: Y +1.41, Sn −2.43 and Si −2.20.", "The density has maxima away from the nuclei, whose 0.23 electrons per formula unit belong to no atom.", "Where an element's atoms differ, their charges by site are: Y1 +1.48 and Y2 +1.39.", "The atoms' regions have mean volumes, in Å³, of: Y 19.0, Sn 45.2 and Si 32.3.", "The remaining notes are on the crystal's structure and ground state.", "The magnetic order is undecided, since the lowest states are too close to rank with confidence. DFT often gives a metal weak moments that the real one lacks, so this one's may not be real."]}, "run_times": {"this_property": ["Our DFT code, r²SCAN single point with Bader charges, 2 runs (32 atoms, 128 k-points, spin-polarised): 2.0 to 3.2 min each on 16 vCPUs (AMD EPYC)."]}}